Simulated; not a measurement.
{"formula": "ZrNiGe2", "space_group": "P4/nmm", "property": "electric field gradients and quadrupole couplings", "method": {"name": "r²SCAN", "program": "our DFT code", "known_error": "In our tests on 74 crystals, none a known magnet or with a U, 83 quadrupole couplings lay typically 10% from the measured ones, but small ones can be far off, and in four salts with nearly degenerate d orbitals Fe's Mössbauer splittings were mostly 1.6 to 3 times too large."}, "notes": ["The gradients are for atoms at rest. Vzz is the tensor's principal value of largest size. A coupling is the size of eQVzz/h, for the isotope's tabulated quadrupole moment Q (Stone, IAEA, INDC(NDS)-0833, 2021). A site's number counts its element's sites in the structure's order.", "The gradient at Ni is less sure than the known error says. In our repeats of gradients over 0.3 × 10²¹ V/m² that passed our other checks, our DFT code's and VASP's sizes differed by over a quarter at 17 of 48 sites of Ni and 12 of 44 of Ir, against 4% of all others.", "The gradients are those of the magnetic state, whose order, uneven filling of the orbitals or slight distortion can give a site a gradient or an asymmetry that the structure's symmetry forbids. Where it makes a site's atoms differ, the largest is given. An NQR line leaves out the hyperfine field of that order, which would split it.", "The remaining notes are on the crystal's structure and ground state.", "r²SCAN can give a metal moments that are too large, or that the real one lacks, and can choose the wrong order."], "caution": "Some of these results are doubtful; see the notes after them.", "values": {"sites": {"Zr": {"Vzz_1e21_V_per_m2": -1.69, "asymmetry": 0.0, "isotope": "91Zr", "quadrupole_coupling_size_MHz": 7.19, "highest_NQR_line_MHz": 2.16}, "Ni": {"Vzz_1e21_V_per_m2": -1.24, "asymmetry": 0.0, "isotope": "61Ni", "quadrupole_coupling_size_MHz": 4.84, "highest_NQR_line_MHz": 2.42}, "Ge1": {"Vzz_1e21_V_per_m2": -14.2, "asymmetry": 0.0, "Vzz_axis": "along c", "isotope": "73Ge", "quadrupole_coupling_size_MHz": 67.5, "highest_NQR_line_MHz": 11.2}, "Ge2": {"Vzz_1e21_V_per_m2": 6.07, "asymmetry": 0.0, "Vzz_axis": "along c", "isotope": "73Ge", "quadrupole_coupling_size_MHz": 28.8, "highest_NQR_line_MHz": 4.8}}}, "structure": {"origin_choice": 2, "cell": {"a": 3.774, "c": 9.081}, "sites": [["Zr", "2c", 0.25, 0.25, 0.2587], ["Ni", "2a", 0.75, 0.25, 0], ["Ge", "2b", 0.75, 0.25, 0.5], ["Ge", "2c", 0.25, 0.25, 0.8405]], "relaxed_in": "r²SCAN", "starting_structure": "a calculated one from the Alexandria database"}, "ground_state": {"method": "r²SCAN", "program": "our DFT code", "energy_above_hull_meV_per_atom": 49, "magnetic_order": "ferromagnetic", "kind_of_order_is_decided_in_this_method": false}, "notes_on_the_results": {"notes": ["By Löwdin's projections, Ge1's p orbital along the axis of Vzz holds 1.13 electrons, and the two across it 0.83 each on average; Ge2's p orbital along the axis of Vzz holds 1.01 electrons, and the two across it 1.10 each on average. These counts move charge from anions to cations, so they compare only between sites with like neighbours, and to about 0.03 electron. In our tests such counts followed large changes of a gradient, but not always those of about 10%.", "At Zr and Ni, a coarser mesh of k-points may change the gradient by up to a quarter, or by 0.04 × 10²¹ V/m² where it is small.", "The remaining notes are on the crystal's structure and ground state.", "The magnetic order is undecided, since the lowest states are too close to rank with confidence."]}, "run_times": {"this_property": ["Our DFT code, r²SCAN single point with electric field gradients, 2 runs (8 atoms, spin-polarised): 42 s (1,440 k-points) and 69 s (2,904 k-points) on 16 vCPUs (AMD EPYC).", "Our DFT code, r²SCAN single point (8 atoms, 648 k-points, spin-polarised): 90 s on 4 vCPUs (AMD EPYC).", "Together these used 36 vCPU-minutes."]}}